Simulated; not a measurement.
{"title": "HBr splitting its H–Br bond, from starts over Zr and O, on bare monoclinic ZrO₂(001)", "sort": "an etchant's dissociation", "process": "chemical etching, by neutral molecules or atoms in a vacuum, with no ions, light or solvent", "equation": "the surface + HBr(g) → Br (on 2 Zr) + H (on 1 O)", "notation": "A star marks an atom that is bound to the rest of the solid, a dot a dangling bond, and (g) one molecule or atom in the gas.", "surface": "bare monoclinic ZrO₂(001).", "molecules": ["HBr, hydrogen bromide"], "series": [{"series": "A molecule parts over two of the surface's atoms (the proton's relay: none; the surface: bare monoclinic ZrO₂(001); the atoms to which its halves are drawn: Zr and O)", "what_changes": "the etchant", "here": "HBr"}, {"series": "A molecule parts over two of the surface's atoms (the etchant: HBr; the proton's relay: none; the atoms to which its halves are drawn: a cation and O)", "what_changes": "the surface and its site", "here": "bare monoclinic ZrO₂(001); Zr and O"}, {"series": "A molecule parts over two of the surface's atoms (the etchant: HBr; the proton's relay: none; the surface: bare monoclinic ZrO₂(001); the atoms to which its halves are drawn: Zr and O; the earlier steps' gas: HBr)", "what_changes": "the number of earlier steps on that atom", "here": "0"}], "method": {"slab": "The slab was cut from the bulk crystal, with 4 trilayers, of which the lowest is held. Its back is bare and relaxed. For this record DFT relaxed all but the 24 held atoms of the slab's 96 (Zr₃₂O₆₄), in a periodic cell of 10.26 by 10.46 Å at 90° (1.07 nm²) that is 25 Å high. The cell's sides and the held atoms' places were set beforehand, with our DFT code, another plane-wave PAW code.", "dft": "Plane-wave PAW DFT in VASP 6.6.1, with a cutoff of 500 eV, the Γ point alone, Gaussian smearing of 0.01 eV and a dipole correction. Each gas is one molecule in a box, at the same cutoff. The PAW datasets are VASP's Br_GW, H_GW, O_GW_new and Zr_sv_GW, whose projectors are applied in real space on slabs. Structures were converged on r²SCAN+rVV10's own forces, to 0.03 eV/Å unless a doubt says otherwise, by our optimiser, in which a learned potential only chooses the next point. Each energy is then a single point from a fresh start, with its total moment held at a whole number. Where a closed shell on a slab had orbitals that polarise easily, or a narrow gap, a start with opposed moments was tried too, and a triplet if that won, if the gap was narrow or, in r²SCAN+rVV10, if one atom had filled and empty levels close together. A molecule with a small gap was tried at other total moments. Other methods began from r²SCAN+rVV10's moments, and on a slab kept an open shell's total. The lowest state is given, and that search can miss a lower one. The values in HSE06-D3(BJ), rev-vdW-DF2 and RPBE are such single points on r²SCAN+rVV10's structures, and not those methods' own minima or saddles. RPBE has no dispersion term, so can put a state that dispersion binds, as it does a large adsorbed molecule, far too high. Short launches in RPBE start each run, seed its spins, and print the charges of r²SCAN+rVV10's orbitals, which they then hold still. Their energies and forces, of which VASP can warn, aren't used. HSE06's exact exchange is on VASP's coarser grid (PRECFOCK = Fast), which by an estimate puts about 1% of such cases off by 0.02 to 0.05 eV, or over 10% of a small value.", "search": "Paths were searched with the potential PET-MAD (PET-MAD-S 1.6, learned from r²SCAN without spin), with D3(BJ) added. From 8 choices of reacting atoms it relaxed 80 poses with the bonds half made, tried to climb from 16 of them to saddles, and drove the bonds from 10 other starts, and found 10 paths, repeats included. The choices were of these sorts: over two bonded atoms; over two atoms that aren't bonded. One of the lowest paths was then tried in DFT. A lower path, or another reaction altogether, may exist. Any barrier between the gas and the path's start wasn't searched for in DFT. Beside those counts, a second search from 40 new starts, with another learned potential, offered DFT no further path.", "zero_point_terms": "They are harmonic, from the vibrations of 10 atoms at and around the reacting bonds, with all the others held. DFT's are from central differences of 0.03 Å, which soften the turning of an X–H, so that a free H₂'s or HF's reads up to about 200i cm⁻¹. "}, "known_errors": ["This sort of step hasn't been checked against measurements. Where 17 saddles from the same search were set against experiments, mostly for small molecules on silicon and metals, r²SCAN+rVV10's energy from the gas was off by 0.38 eV on average (70% of their mean size), and too low in 16. These checks, and any counts of repeated searches, are from calculations in our DFT code, another code. The quickest 26 of 28 steps that were searched afresh in both codes had the same sort of outcome, though in one a search found only a part of the path. Their r²SCAN+rVV10 barriers and other energies differed by a mean 0.018 eV (under 2%), and by at most 0.05 eV but for two reaction energies (0.13 and 0.28 eV), whose searches probably found different products. The other 2 weren't compared.", "In a random 44 steps with a whole barrier, a harder search from another seed moved that by a mean 0.04 eV (3%), and lowered no highest saddle by over 0.05 eV, but in two it found only a barrier 0.3 or 0.5 eV (5 or 48%) higher. Of eight with a partial or stray path, it lowered one by 1.05 eV (75% of those barriers' mean). Of 11 with no barrier, it gave a saddle in one. ", "Energies are electronic ones, extrapolated to no smearing, with no zero-point, thermal or entropy terms and no spin–orbit coupling. They hold for this slab and coverage, and the slab's size wasn't varied for this case."], "reacting_bonds": {"mechanism_searched": "The molecule's Br is drawn towards Zr, but may end elsewhere. Its H is drawn towards O, but may end elsewhere.", "site_and_mechanism": "over two bonded atoms", "bonds_to_break": ["Br97–H98"], "pairs_that_the_search_drew_together": ["Zr81–Br97", "O89–H98"]}, "outcome": "No barrier was found along this path. DFT followed it downhill to the reacted state. It starts 0.20 eV below the reactants apart, with the gas's nearest atom 2.4 Å from one of the surface's.", "values": [{"quantity": "barrier from the path's start to its end", "definition": "No saddle was found, in r²SCAN+rVV10. The other methods didn't test that.", "eV": {"r²SCAN+rVV10": 0.0}}, {"quantity": "reaction energy", "definition": "The energy of the path's end less that of the reactants apart. It's negative where the step releases energy. The product is the minimum in which this path ends, and may not be the lowest.", "eV": {"r²SCAN+rVV10": -2.32, "HSE06-D3(BJ)": -2.49, "rev-vdW-DF2": -2.05, "RPBE": -1.33}, "agreement": "The slab's 3 methods with dispersion agree on the sign, and span 0.44 eV, or 19% of r²SCAN+rVV10's value. RPBE, without dispersion, has the same sign as r²SCAN+rVV10.", "zero_point_term_to_add_eV": {"r²SCAN+rVV10": 0.15}}, {"quantity": "reaction energy to the lowest product found", "definition": "The energy of the same bond's splitting, to the lowest product of a separate search over sites and conformers, which a learned potential proposed and DFT relaxed. No path to that product was calculated. This case's series take this value. Its route or site: over two bonded atoms. In it Zr81 is bonded to O89, O79, O73, O65, O69 and Br97; O93 is bonded to H98, Zr85 and Zr82; Br97 is bonded to Zr81; H98 is bonded to O93. The lowest product also has O68–Zr85 and Zr82–O93 formed, and Zr81–O93 parted, which its energy includes.", "eV": {"r²SCAN+rVV10": -2.8, "HSE06-D3(BJ)": -2.99, "rev-vdW-DF2": -2.47, "RPBE": -1.66}, "agreement": "The slab's 3 methods with dispersion agree on the sign, and span 0.52 eV, or 19% of r²SCAN+rVV10's value. RPBE, without dispersion, has the same sign as r²SCAN+rVV10."}], "states": {"about": "All of these are r²SCAN+rVV10's, unless a key names another method. An atom's number is its place in the cell, and a bonded neighbour is any atom within about 1.3 times the sum of the covalent radii, which at a saddle can be a mere contact. Energies count from the surface before the step, with any arriving gas far away. Stiff vibrations are the harmonic ones above 1300 cm⁻¹, of the atoms around the reacting bonds alone. A slab's gap and edges are those of the whole thin slab at its k-points, surface states and underside included, so they aren't the material's own. Where a molecule has no bound empty level, its LUMO is a state of its box. The dipole is the whole cell's, and is positive where its positive end is on top. Bader's charges are from VASP's smooth valence density, in basins that critic2 found, and in tests lay up to 0.23 e from those of our DFT code (about 6% of Si's, and 10% of H's). ", "in_order": [{"state": "the surface before the step", "is": "a minimum", "bonded_neighbours_Å": {"Zr81": "O89 2.00, O79 2.02, O93 2.07, O73 2.12, O65 2.22, O69 2.55", "O89": "Zr81 2.00, Zr88 2.10"}, "bader_charges_e": {"Zr81": 2.62, "O89": -1.29}, "gap_eV": {"r²SCAN+rVV10": 3.98, "HSE06-D3(BJ)": 5.05}, "band_edges_from_the_vacuum_eV": {"r²SCAN+rVV10": {"highest_filled": -7.34, "lowest_empty": -3.37}, "HSE06-D3(BJ)": {"highest_filled": -8.05, "lowest_empty": -3.0}}, "dipole_e_Å": 0.0}, {"state": "the arriving gas", "is": "a molecule of HBr", "lengths_Å": {"Br97–H98": 1.42}, "stiff_vibrations_per_cm": [2650], "bonded_neighbours_Å": {"Br97": "H98 1.42", "H98": "Br97 1.42"}, "bader_charges_e": {"Br97": -0.13, "H98": 0.13}, "homo_lumo_gap_eV": {"r²SCAN+rVV10": 6.77, "HSE06-D3(BJ)": 7.31}}, {"state": "the path's start", "is": "no minimum, but the point from which DFT's free relaxation began, as the potential's search placed it", "energy_eV": -0.2, "lengths_Å": {"Br97–H98": 1.43, "Zr81–Br97": 4.62, "O89–H98": 2.43}}, {"state": "the path's end", "is": "a minimum", "energy_eV": -2.32, "lengths_Å": {"Br97–H98": 2.38, "Zr81–Br97": 2.86, "O89–H98": 0.97}, "stiff_vibrations_per_cm": [3611], "bonded_neighbours_Å": {"Zr81": "O93 2.03, O79 2.03, O73 2.11, O69 2.27, O65 2.31, O89 2.40, Br97 2.86", "O89": "H98 0.97, Zr88 2.17, Zr81 2.40", "Br97": "Zr86 2.77, Zr81 2.86", "H98": "O89 0.97"}, "bader_charges_e": {"Zr81": 2.63, "O89": -1.36, "Br97": -0.64, "H98": 0.63, "sum over the atoms from the gas": -0.02}, "gap_eV": {"r²SCAN+rVV10": 3.69, "HSE06-D3(BJ)": 4.65}, "dipole_e_Å": -0.1, "other_bonds_since_the_reactants": "Zr86–Br97 formed, and Zr81–O89 parted"}]}, "structures": {"about": "Positions in Å of the reacting groups and the atoms that hold them, with the vacuum along +z. The minima and saddles are r²SCAN+rVV10's. The slab is periodic in its plane, so two bonded atoms may be printed a cell apart.", "the path's start": "O65 0.79 3.67 13.05; O69 2.92 1.24 13.37; O73 3.16 3.93 14.02; O79 0.19 1.51 14.31; Zr81 1.61 2.82 14.93; Zr86 4.04 5.46 15.11; Zr88 -1.10 5.47 15.10; O89 0.40 4.16 15.82; O93 2.78 1.50 15.99; Br97 1.40 3.73 19.46; H98 0.76 4.00 18.21", "the path's end": "O65 0.87 3.65 13.10; O69 2.87 1.31 13.36; O73 3.27 3.89 13.97; O79 0.21 1.56 14.38; Zr81 1.86 2.62 14.91; Zr86 4.00 5.45 15.17; Zr88 -1.23 5.55 15.05; O89 0.25 4.17 15.80; O93 2.77 1.12 15.93; Br97 2.95 3.92 17.22; H98 0.70 4.42 16.63"}, "run_times": ["search for the step's paths with the learned potential PET-MAD and D3(BJ) (98 atoms): 915 s on 16 vCPUs (AMD EPYC).", "starts for a second search with the learned potential PET-MAD and D3(BJ) (98 atoms): 350 s on 8 vCPUs (AMD EPYC).", "searches for saddles and their ends with a learned potential, and not DFT (98 atoms): 13 s on one shared H100.", "r²SCAN+rVV10 relaxation in VASP, with the learned potential PET-MAD choosing the steps, 4 runs (96 to 98 atoms): 340 to 1,091 s each on 32 vCPUs (AMD EPYC, Intel Xeon).", "r²SCAN+rVV10 single point in VASP, after a rough start in RPBE, 6 runs (96 to 98 atoms): 208 to 597 s each on 32 vCPUs (AMD EPYC, Intel Xeon).", "r²SCAN+rVV10 relaxation of a molecule in VASP, with the learned potential PET-MAD choosing the steps (2 atoms): 61 s on 8 vCPUs (AMD EPYC).", "r²SCAN+rVV10 single point of a molecule in VASP, after a rough start in RPBE (2 atoms): 95 s on 8 vCPUs (AMD EPYC).", "r²SCAN+rVV10 search for saddles and their ends in VASP, with the learned potential PET-MAD choosing the steps (98 atoms): 1,286 s on 32 vCPUs (Intel Xeon).", "search for the lowest product with the learned potential PET-MAD and D3(BJ) (98 atoms): 296 s on 16 vCPUs (AMD EPYC).", "rev-vdW-DF2 single point in VASP, after a rough start in RPBE, 3 runs (96 to 98 atoms): 175 to 212 s each on 16 vCPUs (AMD EPYC, Intel Xeon).", "RPBE single point in VASP, after a rough start in RPBE, 3 runs (96 to 98 atoms): 167 to 198 s each on 16 vCPUs (AMD EPYC, Intel Xeon).", "HSE06-D3(BJ) single point in VASP, after a rough start in RPBE, 3 runs (96 to 98 atoms): 523 to 631 s each on 32 vCPUs (AMD EPYC, Intel Xeon).", "rev-vdW-DF2 single point of a molecule in VASP, after a rough start in RPBE (2 atoms): 32 s on 8 vCPUs (AMD EPYC).", "RPBE single point of a molecule in VASP, after a rough start in RPBE (2 atoms): 15 s on 8 vCPUs (AMD EPYC).", "HSE06-D3(BJ) single point of a molecule in VASP, after a rough start in RPBE (2 atoms): 23 s on 8 vCPUs (AMD EPYC).", "r²SCAN+rVV10 force constants by finite differences in VASP, 2 runs (96 to 98 atoms): 3,909 to 4,893 s each on 32 vCPUs (AMD EPYC, Intel Xeon).", "r²SCAN+rVV10 force constants by finite differences in VASP (2 atoms): 238 s on 8 vCPUs (AMD EPYC)."]}